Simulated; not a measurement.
{"formula": "ThPtH", "space_group": "P2_1/m", "property": "orbital make-up of the electronic states", "method": {"name": "r²SCAN, with Löwdin's projections of the states", "program": "our DFT code", "known_error": "In our tests on 61 crystals, our DFT code and VASP agreed within 0.05 eV on a centre and 1 point on a share nine times in ten, but another choice of orbitals often changes a share by 10 to 60% of itself, and typically moves a centre by 0.1 eV, or by 0.3 for an early metal's d and 0.7 for a metal's p."}, "notes": ["Our DFT code projects the states on free atoms' orbitals, made orthogonal by Löwdin's method, and our own script averages over energy, so counts and shares are approximate.", "A shell's centre is the mean energy of the middle 80% of its filled states, over all its element's atoms, and its marks are the means around their 10% and 90% points. Its count includes its share of the bonds, so a formally empty shell has one too.", "Energies are from the Fermi level, and states are counted down to −12 eV, or −17 for Th 6d. A shell may have gaps between its marks, so its centre is a mean and needn't be a level. Weight in a distant band can pull a mark far out, and the centre too.", "Densities of states are of both spins, and are converged to about 5%, except beside narrow peaks and in dips. Those at the Fermi level are averaged over about 0.1 eV, so beside a steep edge they take in its tail.", "The rest of the states lies in shells that aren't named, such as most elements' outer s, or in no orbital, as between the atoms. Most metals' empty p shells aren't projected on, so their neighbours' counts and shares take in part of that weight.", "The d shell of Th is wide enough to take in part of the neighbours' states, so its weight in the filled states and at the Fermi level can be too high.", "The f shell of Th is empty in the free atom, so its count is mixed in from other states, and its weight in the filled states and at the Fermi level depends much on the projection.", "These states are calculated without spin–orbit coupling, which would split Pt 5d, Th 5f and Th 6d."], "structure": {"cell": {"a": 3.873, "b": 4.014, "c": 6.856, "beta": 102.46}, "sites": [["Th", "2e", 0.1693, 0.25, 0.2926], ["Pt", "2e", 0.3883, 0.25, 0.8594], ["H", "2e", 0.7465, 0.25, 0.5029]], "relaxed_in": "r²SCAN", "starting_structure": "a calculated one from the Alexandria database"}, "values": {"filled_shells": {"Th 6d": {"electrons_per_atom": 2.6, "centre_eV": -3.57, "lower_mark_eV": -5.9, "upper_mark_eV": -0.5}, "Th 5f": {"electrons_per_atom": 0.6, "centre_eV": -2.62, "lower_mark_eV": -4.9, "upper_mark_eV": -0.3}, "Pt 5d": {"electrons_per_atom": 8.9, "centre_eV": -3.63, "lower_mark_eV": -5.0, "upper_mark_eV": -2.3}, "H 1s": {"electrons_per_atom": 1.1, "centre_eV": -5.0, "lower_mark_eV": -6.3, "upper_mark_eV": -2.5}}, "states_at_the_fermi_level_per_eV_per_atom": 0.41, "mean_states_per_eV_per_atom_in_ranges_from_the_fermi_level": {"−1.5 to 0 eV": 0.28, "−0.3 to 0 eV": 0.38, "0 to 0.3 eV": 0.45, "0 to 1.5 eV": 0.58}, "shares_at_the_fermi_level_percent": {"Th 6d": 47, "Th 5f": 19, "Pt 5d": 10, "H 1s": 3, "the rest": 21}, "states_at_the_fermi_level_per_eV_per_atom_of_its_element": {"Th 6d": 0.58, "Th 5f": 0.23, "Pt 5d": 0.12, "H 1s": 0.033}}, "ground_state": {"method": "r²SCAN", "program": "our DFT code", "energy_above_hull_meV_per_atom": 0, "magnetic_order": "none"}, "notes_on_the_results": {"notes": ["Within 1.5 eV of the Fermi level the density of states, per eV and atom and averaged over about 0.1 eV, is highest (0.88) at +1.30 eV. Within 1.5 eV of the Fermi level it is lowest (0.17) at −0.95 eV."]}, "run_times": {"this_property": ["Our DFT code, r²SCAN single point with density of states (6 atoms, 486 k-points, 2,720-point k-mesh for the density of states): 24 s on 16 vCPUs (Intel Xeon)."]}}